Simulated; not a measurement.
{"formula": "C13H9NO2", "space_group": "P2_1", "property": "effective masses", "method": {"name": "r²SCAN+rVV10 without spin–orbit coupling or phonons, as the bare bands' conductivity masses, averaged over each edge's carriers at 300 K", "program": "The DFT code and BoltzTraP2 26.3.1"}, "notes": ["A carrier's mass is the harmonic mean over directions.", "The distance to the next band is the least at one k-point, among the states within 0.1 eV of the edge.", "A density-of-states mass gives the effective density of states at 300 K, and can lie under the conductivity mass where a band isn't parabolic.", "Values are capped at 50 mₑ. A heavier mass is only rough, and the interpolation's noise can make it far too light.", "Coordinates of k are in the reciprocal axes of the conventional cell.", "The remaining notes are on the crystal's structure and ground state.", "In a crystal of molecules, the gap in r²SCAN+rVV10 was typically 35 to 45% narrower than by G₀W₀ in our tests."], "structure": {"cell": {"a": 5.839, "b": 3.732, "c": 21.518, "beta": 91.01}, "sites": [["C", "2a", 0.0071, 0, 0.0965], ["C", "2a", 0.0391, 0.0977, 0.1581], ["C", "2a", 0.063, 0.3705, 0.4009], ["C", "2a", 0.1296, 0.301, 0.2885], ["C", "2a", 0.1789, 0.0581, 0.0536], ["C", "2a", 0.1922, 0.5147, 0.4495], ["C", "2a", 0.245, 0.258, 0.1781], ["C", "2a", 0.2786, 0.3644, 0.2428], ["C", "2a", 0.3833, 0.2158, 0.0731], ["C", "2a", 0.3903, 0.5789, 0.362], ["C", "2a", 0.3976, 0.6464, 0.4254], ["C", "2a", 0.417, 0.3155, 0.1347], ["C", "2a", 0.4574, 0.1628, 0.6869], ["H", "2a", 0.0307, 0.6618, 0.7179], ["H", "2a", 0.0968, 0.5478, 0.8093], ["H", "2a", 0.1023, 0.7417, 0.601], ["H", "2a", 0.1531, 0.3758, 0.918], ["H", "2a", 0.1401, 0.5219, 0.4973], ["H", "2a", 0.152, 0.9787, 0.0056], ["H", "2a", 0.4241, 0.9414, 0.8506], ["H", "2a", 0.4653, 0.2795, 0.5497], ["H", "2a", 0.518, 0.2622, 0.0399], ["O", "2a", 0.2805, 0.3327, 0.6817], ["O", "2a", 0.4819, 0.5411, 0.2545], ["N", "2a", 0.1844, 0.4089, 0.3481]], "relaxed_in": "r²SCAN+rVV10", "starting_structure": "a measured one from the Crystallography Open Database"}, "values": {"electron_mass_mₑ": 8.4, "electron_masses_by_direction_mₑ": {"along b": 3.8, "at 3° from the normal to the bc plane": 14, "at 3° from c": 45}, "electron_density_of_states_mass_mₑ": 9.5, "effective_density_of_conduction_states_at_300_K_per_cm3": 7.3e+20, "conduction_bottom_at": "zone-boundary point k = (0.5, 0, −0.5)", "distance_to_the_next_conduction_band_eV": 0.0, "hole_mass_mₑ": 23, "hole_masses_by_direction_mₑ": {"along b": 8.6, "at 20° from a": "over 50", "at 6° from [101]": "over 50"}, "hole_density_of_states_mass_mₑ": 17, "effective_density_of_valence_states_at_300_K_per_cm3": 1.7e+21, "valence_top_at": "zone-boundary point k = (0.5, 0, −0.5)", "distance_to_the_next_valence_band_eV": 0.0}, "ground_state": {"method": "r²SCAN+rVV10", "program": "dft", "energy_above_hull_meV_per_atom": 237, "magnetic_order": "none"}, "notes_on_the_results": {"notes": ["Holes, whose edge lies at the zone-boundary point k = (0.5, 0, −0.5): 8.62 mₑ along b, 96 at 20° from a and 170 at 6° from [101], with a harmonic mean of 22.7. Their density-of-states mass, with all bands and valleys, is 16.6 mₑ. At the edge's own wavevector, the next band lies 0.01 eV lower. Among the states within 0.1 eV of the edge, that vertical distance falls to zero."], "on_the_method": {"known_error": "We have no test on crystals of molecules or on bands as narrow as its electrons' and holes', whose masses depend strongly on the functional, and whose real carriers often hop as small polarons."}}, "run_times": {"this_property": ["r²SCAN+rVV10 single point with band energies, 5 runs (50 atoms, 20 k-points): from 10 s (bands at 2 k-points) to 1.9 min (bands at 320 k-points) on 16 vCPUs, summing to 5.4 min.", "BoltzTraP2, band interpolation and Boltzmann transport (50 atoms, 6 bands, 211 irreducible k-points): 3 s on 4 vCPUs (AMD EPYC).", "Together these used 87 vCPU-minutes."]}}